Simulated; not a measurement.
{"formula": "Y2AgGa2", "space_group": "C2/m", "property": "orbital make-up of the electronic states", "method": {"name": "r²SCAN, with Löwdin's projections of the states", "program": "our DFT code", "known_error": "In our tests on 61 crystals, our DFT code and VASP agreed within 0.05 eV on a centre and 1 point on a share nine times in ten, but another choice of orbitals often changes a share by 10 to 60% of itself, and typically moves a centre by 0.1 eV, or by 0.3 for an early metal's d and 0.7 for a metal's p."}, "notes": ["Our DFT code projects the states on free atoms' orbitals, made orthogonal by Löwdin's method, and our own script averages over energy, so counts and shares are approximate.", "A shell's centre is the mean energy of the middle 80% of its filled states, over all its element's atoms, and its marks are the means around their 10% and 90% points. Its count includes its share of the bonds, so a formally empty shell has one too.", "Energies are from the Fermi level, and states are counted down to −12 eV, or −17 for Y 4d, Ga 4s and Ga 4p. A shell may have gaps between its marks, so its centre is a mean and needn't be a level. Weight in a distant band can pull a mark far out, and the centre too.", "Densities of states are of both spins, and are converged to about 5%, except beside narrow peaks and in dips. Those at the Fermi level are averaged over about 0.1 eV, so beside a steep edge they take in its tail.", "The rest of the states lies in shells that aren't named, such as most elements' outer s, or in no orbital, as between the atoms. Most metals' empty p shells aren't projected on, so their neighbours' counts and shares take in part of that weight.", "The d shell of Y is wide enough to take in part of the neighbours' states, so its weight in the filled states and at the Fermi level can be too high."], "structure": {"cell": {"a": 10.744, "b": 4.417, "c": 10.555, "beta": 117.71}, "sites": [["Y", "4i", 0.014, 0, 0.3296], ["Y", "4i", 0.1834, 0, 0.1046], ["Ag", "4i", 0.2749, 0, 0.6523], ["Ga", "4i", 0.3668, 0, 0.4332], ["Ga", "4i", 0.4731, 0, 0.1096]], "relaxed_in": "r²SCAN", "starting_structure": "a calculated one from the Alexandria database"}, "values": {"filled_shells": {"Y 4d": {"electrons_per_atom": 1.9, "centre_eV": -1.91, "lower_mark_eV": -6.1, "upper_mark_eV": -0.3}, "Ag 4d": {"electrons_per_atom": 9.7, "centre_eV": -5.31, "lower_mark_eV": -6.0, "upper_mark_eV": -4.5}, "Ga 4s": {"electrons_per_atom": 1.2, "centre_eV": -6.41, "lower_mark_eV": -8.2, "upper_mark_eV": -2.7}, "Ga 4p": {"electrons_per_atom": 2.6, "centre_eV": -2.02, "lower_mark_eV": -5.6, "upper_mark_eV": -0.4}}, "states_at_the_fermi_level_per_eV_per_atom": 0.45, "mean_states_per_eV_per_atom_in_ranges_from_the_fermi_level": {"−1.5 to 0 eV": 0.68, "−0.3 to 0 eV": 0.51, "0 to 0.3 eV": 0.51, "0 to 1.5 eV": 0.54}, "shares_at_the_fermi_level_percent": {"Y 4d": 60, "Ga 4p": 30, "Ag 4d": 3, "Ga 4s": 1, "the rest": 6}, "states_at_the_fermi_level_per_eV_per_atom_of_its_element": {"Y 4d": 0.67, "Ag 4d": 0.063, "Ga 4s": 0.012, "Ga 4p": 0.34}}, "ground_state": {"method": "r²SCAN", "program": "our DFT code", "energy_above_hull_meV_per_atom": 25, "magnetic_order": "none"}, "notes_on_the_results": {"notes": ["Within 1.5 eV of the Fermi level the density of states, per eV and atom and averaged over about 0.1 eV, is highest (0.93) at −0.65 eV. It stays above half of that from −1.78 to −0.03 eV, which reaches beyond those 1.5 eV. Within 1.5 eV of the Fermi level it is lowest (0.39) at +0.85 eV."]}, "run_times": {"this_property": ["Our DFT code, r²SCAN single point with density of states (10 atoms, 9×9×9 k-mesh, 17×17×17 k-mesh for the density of states): 1.9 min on 16 vCPUs (AMD EPYC)."]}}